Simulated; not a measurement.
{"formula": "NaF", "space_group": "Fm-3m", "property": "the bulk modulus, at the volume where the RPA's energy is least", "method": {"name": "the RPA on the bulk modulus, starting from the crystal as relaxed in r²SCAN", "program": "VASP 6.6.1; our DFT code", "by_quantity": ["bulk modulus: RPA; on PBEsol's orbitals, and not r²SCAN's"], "in_general": "Exact exchange plus correlation in the random-phase approximation (RPA), on r²SCAN's orbitals (usually PBEsol's with Na), at five volumes, without vibrations. The ground state's method gives the curve's shape. Against measurements listed by Goldzak et al. (2022) and Levämäki et al. (2014), it missed on average by 2% for seven simple insulators, 4% for ten nonmagnetic transition metals and 7% for five soft metals. r²SCAN missed by 3, 8 and 6%, and the RPA's tests had fewer bands in their runs at reduced cutoffs than this calculation has. VASP gives the exchange and correlation energies, or our DFT code for a soft metal, and the other repeats them only in a separate check. Our own scripts choose the cells, combine and extrapolate the runs, and fit the curve.", "caveats": ["The error is judged from the energies' scatter and their changes with the settings, and from the error of the volume, on which a modulus depends steeply. It leaves out the RPA's own error."]}, "notes": ["The error is judged from the energies' scatter and their changes with the settings, and from the error of the volume, on which a modulus depends steeply. It leaves out the RPA's own error. The calculations went as far as 125 k-points, with reduced cutoffs on the finest mesh."], "values": {"bulk_modulus_by_the_RPA_in_GPa": 53}, "structure": {"cell": {"a": 4.594}, "sites": [["Na", "4a", 0, 0, 0], ["F", "4b", 0.5, 0.5, 0.5]], "relaxed_in": "r²SCAN", "starting_structure": "a measured one from the Crystallography Open Database"}, "notes_on_the_results": {"notes": ["VASP calculated the energy by the RPA, with exact exchange, on PBEsol's orbitals, at 9.93, 10.97, 12.12, 13.40 and 14.81 Å³ per atom.", "Bulk modulus by the RPA: 53 ± 5 GPa, at zero pressure and without vibrations. That is at 12.32 Å³ per atom, where its energy is least.", "From the same cells r²SCAN gives 54 GPa, at its own 12.12 Å³ per atom, and 50 at the RPA's volume. The two methods' own moduli differ by no more than the error, so this doesn't settle which is the larger.", "At those volumes the RPA's energy lies 116, 28, 0, 13 and 57 meV per atom above the lowest of them, and r²SCAN's figures are 99, 23, 0, 19 and 69.", "r²SCAN's curve is scaled and tilted to fit the RPA's energies, which scatter about it by 1.4 meV per atom. The symmetry is kept, so nothing here tests whether the crystal is stable."], "on_the_method": {"uncertainty_of_the_calculation": {"bulk modulus": "4.9 GPa"}}}, "run_times": {"this_calculation": ["Our DFT code, r²SCAN relaxation in a fixed cell, 5 runs (2 atoms, 12×12×12 k-mesh, 1 step): 1 s each on 4 vCPUs, summing to 5 s."]}}